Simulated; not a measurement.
{"formula": "Zr2WB6", "space_group": "P6/mmm", "property": "electric field gradients and quadrupole couplings", "method": {"name": "r²SCAN", "program": "dft", "known_error": "In our tests on 74 crystals, none a known magnet or with a U, 83 quadrupole couplings lay typically 10% from the measured ones, but small ones can be far off, and in four salts with nearly degenerate d orbitals Fe's Mössbauer splittings were mostly 1.6 to 3 times too large."}, "notes": ["The gradients are for atoms at rest. Vzz is the tensor's principal value of largest size. A coupling is the size of eQVzz/h, for the isotope's tabulated quadrupole moment Q (Stone, IAEA, INDC(NDS)-0833, 2021).", "Spin–orbit coupling is left out, which can move the gradients at and beside W. In our tests it moved some heavy elements' by next to nothing, and Bi's in Bi₂Se₃ by over half.", "We haven't compared a gradient at W with measurement, so the known error doesn't cover it.", "The gradients are those of the magnetic state, whose order, uneven filling of the orbitals or slight distortion can give a site a gradient or an asymmetry that the structure's symmetry forbids. Where it makes a site's atoms differ, the largest is given. An NQR line leaves out the hyperfine field of that order, which would split it.", "The remaining notes are on the crystal's structure and ground state.", "The magnetic orders were compared without spin–orbit coupling, which is strong on W, and can change which is lowest.", "r²SCAN can give a metal moments that are too large, or that the real one lacks, and can choose the wrong order."], "caution": "Some of these results are doubtful; see the notes after them.", "structure": {"cell": {"a": 5.379, "c": 3.487}, "sites": [["Zr", "2c", "1/3", "2/3", 0], ["W", "1a", 0, 0, 0], ["B", "6k", 0.3278, 0, 0.5]], "relaxed_in": "r²SCAN", "starting_structure": "a calculated one from the Alexandria database"}, "values": {"sites": {"Zr": {"Vzz_1e21_V_per_m2": 3.89, "asymmetry": 0.0, "isotope": "91Zr", "quadrupole_coupling_size_MHz": 16.6, "highest_NQR_line_MHz": 4.97}, "W": {"Vzz_1e21_V_per_m2": 5.16, "asymmetry": 0.0}, "B": {"Vzz_1e21_V_per_m2": -0.45, "asymmetry": 0.08, "Vzz_axis": "at right angles to c", "isotope": "11B", "quadrupole_coupling_size_MHz": 0.446, "highest_NQR_line_MHz": 0.223}}}, "ground_state": {"method": "r²SCAN", "program": "dft", "energy_above_hull_meV_per_atom": 99, "magnetic_order": "ferromagnetic", "kind_of_order_is_decided_in_this_method": false}, "notes_on_the_results": {"notes": ["Among the atoms of B, Vzz lies along 3 different directions.", "By Löwdin's projections, B's p orbital along the axis of Vzz holds 0.87 electrons, and the two across it 0.87 each on average. These counts move charge from anions to cations, so they compare only between sites with like neighbours, and to about 0.03 electron. In our tests an imbalance of under 0.2 electron followed the gradient poorly.", "At Zr and W, a coarser mesh of k-points may change the gradient by up to a quarter, or by 0.04 × 10²¹ V/m² where it is small.", "The remaining notes are on the crystal's structure and ground state.", "The magnetic order is undecided, since the lowest states are too close to rank with confidence."]}, "run_times": {"this_property": ["r²SCAN single point with electric field gradients, 2 runs (9 atoms, spin-polarised): 24 s (5,175 k-points) and 29 s (2,592 k-points) on 16 vCPUs (Intel Xeon).", "r²SCAN single point (9 atoms, 1,400 k-points, spin-polarised): 84 s on 4 vCPUs (Intel Xeon).", "Together these used 20 vCPU-minutes."]}}